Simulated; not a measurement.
{"formula": "Ca3Mn2O7", "space_group": "Cmcm", "property": "Bader charges", "method": {"name": "r²SCAN+U (U = 1.7 eV on Mn), with Bader's analysis of the density", "program": "our DFT code", "known_error": "In our tests on over 100 crystals, our DFT code's and VASP's mean charges of an element differed by 0.01 e in the median, and by about 0.3 e at most, in perchlorates, where our DFT code's match a calculation with all the electrons."}, "notes": ["Sites are numbered by element in the order of the structure's list, and are given only where an element's atoms differ by 0.05 e or more.", "A Bader charge is not an oxidation state: in a salt it's usually smaller, and in an alloy it also counts how the atoms share the space.", "Our own script averages the atoms' charges, and gives any maximum of the density on a bond between two like atoms of a non-metal or metalloid to those atoms.", "The remaining notes are on the crystal's structure and ground state.", "In our tests on oxides, the gap in r²SCAN with a U missed measured ones by 0.5 eV on average, and was about as often too wide as too narrow.", "r²SCAN+U can choose the wrong magnetic order, or give one to a crystal that really has none."], "structure": {"cell": {"a": 19.068, "b": 5.318, "c": 5.237}, "sites": [["Ca", "4c", 0, 0.2447, 0.25], ["Ca", "8g", 0.1854, 0.2387, 0.25], ["Mn", "8g", 0.0986, 0.7482, 0.25], ["O", "4c", 0, 0.683, 0.25], ["O", "8e", 0.0849, 0, 0], ["O", "8e", 0.3886, 0, 0], ["O", "8g", 0.1964, 0.7999, 0.25]], "relaxed_in": "r²SCAN+U (U = 1.7 eV on Mn)", "starting_structure": "a calculated one from the Materials Project"}, "values": {"mean_charges_e": {"Ca": 1.59, "Mn": 2.02, "O": -1.26}, "charges_of_unlike_sites_e": {"O1": -1.24, "O2": -1.25, "O3": -1.23, "O4": -1.31}, "mean_basin_volumes_Å3": {"Ca": 11.4, "Mn": 6.4, "O": 12.3}}, "ground_state": {"method": "r²SCAN+U", "program": "our DFT code", "energy_above_hull_meV_per_atom": 10, "magnetic_order": "antiferromagnetic"}, "run_times": {"this_property": ["Our DFT code, r²SCAN+U single point with Bader charges (48 atoms, 72 k-points, spin-polarised): 79 s on 16 vCPUs (AMD EPYC)."]}}